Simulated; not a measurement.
{"formula": "Tl4Ce3MnSe8", "space_group": "R-3m", "property": "electric field gradients and quadrupole couplings", "method": {"name": "r²SCAN+rVV10", "program": "dft", "known_error": "In our tests on 74 crystals, none a known magnet or with a U, 83 quadrupole couplings lay typically 10% from the measured ones, but small ones can be far off, and in four salts with nearly degenerate d orbitals Fe's Mössbauer splittings were mostly 1.6 to 3 times too large."}, "notes": ["The gradients are for atoms at rest. Vzz is the tensor's principal value of largest size. A coupling is the size of eQVzz/h, for the isotope's tabulated quadrupole moment Q (Stone, IAEA, INDC(NDS)-0833, 2021). A site's number counts its element's sites in the structure's order.", "Spin–orbit coupling is left out, which can move the gradients at and beside Tl and Ce. In our tests it moved some heavy elements' by next to nothing, and Bi's in Bi₂Se₃ by over half.", "At Tl1, Tl2, Se1 and Se2, a coarser mesh of k-points may change the gradient by up to a quarter, or by 0.04 × 10²¹ V/m² where it is small.", "We haven't compared a gradient at Tl1 and Tl2 with measurement, so the known error doesn't cover it.", "The gradients are those of the magnetic state, whose order, uneven filling of the orbitals or slight distortion can give a site a gradient or an asymmetry that the structure's symmetry forbids. Where it makes a site's atoms differ, the largest is given. An NQR line leaves out the hyperfine field of that order, which would split it.", "The remaining notes are on the crystal's structure and ground state.", "r²SCAN leaves the 4f electron of trivalent Ce at the Fermi level, which can make an insulator a metal. A partly filled 4f shell has several states in r²SCAN, and a calculation can end in one that is up to 0.1 eV per atom above the lowest.", "Without a U, r²SCAN+rVV10 can turn an insulating sulfide or selenide with moments into a metal, as r²SCAN did GaV₄S₈ in our tests, though most such metals had no gap in HSE06 either.", "r²SCAN+rVV10 can give a metal moments that are too large, or that the real one lacks, and can choose the wrong order."], "caution": "Some of these results are doubtful; see the notes after them.", "structure": {"cell": {"a": 8.386, "c": 22.963}, "sites": [["Tl", "3a", 0, 0, 0], ["Tl", "9e", 0.5, 0, 0], ["Ce", "9d", 0.5, 0, 0.5], ["Mn", "3b", 0, 0, 0.5], ["Se", "6c", 0, 0, 0.2382], ["Se", "18h", 0.1609, 0.8391, 0.5681]], "relaxed_in": "r²SCAN+rVV10", "starting_structure": "a calculated one from the Alexandria database"}, "values": {"sites": {"Tl1": {"Vzz_1e21_V_per_m2": -5.68, "asymmetry": 0.0}, "Tl2": {"Vzz_1e21_V_per_m2": -6.51, "asymmetry": 0.16}, "Ce": {"Vzz_1e21_V_per_m2": null}, "Mn": {"Vzz_1e21_V_per_m2": 0.4, "asymmetry": 0.0, "Vzz_axis": "along c", "isotope": "55Mn", "quadrupole_coupling_size_MHz": 3.17, "highest_NQR_line_MHz": 0.952}, "Se1": {"Vzz_1e21_V_per_m2": 3.95, "asymmetry": 0.0}, "Se2": {"Vzz_1e21_V_per_m2": 6.03, "asymmetry": 0.63}}}, "ground_state": {"method": "r²SCAN+rVV10", "program": "dft", "energy_above_hull_meV_per_atom": 22, "magnetic_order": "antiferromagnetic", "kind_of_order_is_decided_in_this_method": false}, "notes_on_the_results": {"notes": ["In 10²¹ V/m², Vzz comes out as +3.24 (asymmetry 0.88) at Ce. That isn't given as a value, since the f shell may be partly filled, and this calculation can't be relied on for which of its orbitals are filled.", "By Löwdin's projections, Mn's d orbitals hold 5.31 electrons, and dxy + dx²−y² − (dxz + dyz)/2 − dz² is +0.02, with z along the axis of Vzz. These counts move charge from anions to cations, so they compare only between sites with like neighbours, and to about 0.03 electron. A positive imbalance makes Vzz more positive, but uneven p orbitals, which aren't counted, often outweigh it.", "Where the asymmetry is near 1, Vzz's sign and axis say little.", "The remaining notes are on the crystal's structure and ground state.", "The magnetic order is undecided, since the lowest states are too close to rank with confidence.", "The ground state's Fermi level lies less than 0.1 eV below a gap of about 0.7 eV, with 2 holes between them for every 32 atoms.", "A further run with spin–orbit coupling ended with markedly other moments than the ground state's, which may or may not be the coupling's doing."]}, "run_times": {"this_property": ["r²SCAN+rVV10 single point with electric field gradients, 2 runs (32 atoms, spin-polarised): 5.2 min (64 k-points) and 8.0 min (108 k-points) on 16 vCPUs (Intel Xeon).", "r²SCAN+rVV10 single point (32 atoms, 256 k-points, spin-polarised): 13 min on 16 vCPUs (Intel Xeon).", "Together these used 6.9 vCPU-hours."]}}